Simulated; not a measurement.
{"formula": "MgNi3C", "space_group": "Pm-3m", "property": "relaxed structure and ground state", "method": {"name": "rev-vdW-DF2", "program": "VASP 6.6.1", "in_general": "The crystal is relaxed with density functional theory in VASP, a plane-wave PAW code, using rev-vdW-DF2, a nonlocal van der Waals functional, with spin. DFT starts from a learned potential's guess (PET-MAD or PET-OMat) where that lies near the starting structure, and from the starting structure too where the guess goes far. A few collinear magnetic orders are tried wherever a moment survives, and the relaxation keeps the starting symmetry unless such an order lowers it. All this is at 0 K, for perfectly ordered crystals, without zero-point energy, spin–orbit coupling or a Hubbard U. VASP gives the energies, forces and stresses, and our own optimiser moves the atoms and the cell, with the stress corrected for the finite cutoff."}, "structure": {"cell": {"a": 3.802}, "sites": [["Mg", "1a", 0, 0, 0], ["Ni", "3c", 0, 0.5, 0.5], ["C", "1b", 0.5, 0.5, 0.5]], "relaxed_in": "rev-vdW-DF2", "starting_structure": "a calculated one from the Materials Project", "before_relaxation": {"space_group": "Pm-3m", "cell": {"a": 3.784}, "sites": [["Mg", "1a", 0, 0, 0], ["Ni", "3c", 0, 0.5, 0.5], ["C", "1b", 0.5, 0.5, 0.5]]}}, "values": {"volume_Å3_per_atom": 10.99, "density_g_per_cm3": 6.42, "formation_energy_eV_per_atom": -0.152, "band_gap_eV": 0.0, "magnetic_order": "none"}, "notes_on_the_results": {"notes": ["Relaxed MgNi₃C: space group Pm-3m, 5 atoms in the primitive cell, 10.99 Å³ per atom, 6.42 g/cm³", "Neighbours: Mg has 12 Ni at 2.69 Å [cuboctahedron]. Ni has 2 C at 1.90 Å (180° apart), 4 Mg at 2.69 Å and 8 Ni at 2.69 Å. C has 6 Ni at 1.90 Å [CNi₆ octahedron]. The shortest Mg–Mg distance is 3.80 Å.", "Formation energy: −0.152 eV per atom, from hcp Mg (space group P6_3/mmc), ferromagnetic fcc Ni (space group Fm-3m) and graphite (space group P6_3/mmc).", "Magnetism: no moments. Weak ones appear on a coarse mesh of k-points, but not on the finest.", "Band gap (rev-vdW-DF2): none, so it is a metal. The density of states at the Fermi level, averaged over about 0.1 eV, is 1.05 per eV per atom."]}, "run_times": {"this_calculation": ["VASP, rev-vdW-DF2 single point, 14 runs: from 17 s (5 atoms, 500 k-points, light settings) to 2.2 min (10 atoms, 250 k-points, spin-polarised, light settings) on 16 vCPUs, summing to 13 min.", "The learned potential PET-OMat, finite-difference Hessian to precondition DFT's relaxation, 2 runs (5 atoms): 9 to 11 s each on 4 vCPUs (AMD EPYC).", "VASP, rev-vdW-DF2 relaxation, 2 runs (5 atoms, 500 k-points, spin-polarised, 3 steps): 2.2 to 2.6 min each on 16 vCPUs.", "VASP, rev-vdW-DF2 single point with band energies (5 atoms, 864 k-points, bands at 85 k-points): 46 s on 16 vCPUs (Intel Xeon).", "Together these used 4.9 vCPU-hours."]}}